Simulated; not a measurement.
{"formula": "Ag2CuRhO4", "space_group": "P2/m", "property": "magnetic ground state among collinear orders", "method": {"name": "r²SCAN", "program": "dft", "known_error": "On oxides and halides that come out as metals without a U in our tests, it told rightly whether a magnet has a net moment or is an antiferromagnet in 25 of 44, and gave moments to 32 of 38 that have no magnetic order. Its competing phases and elements may have used one too. Put on one zero, their energies agreed within 0.13 meV per atom in nine of ten, but about one magnetic run in fifty ended in another state."}, "notes": ["The moments are spins alone, and a site's is that within a sphere whose radius is about 0.4 of its atom's shortest bond.", "A label such as O1 counts that element's sites, in the structure's order.", "Without a U, r²SCAN can turn an insulating oxide or halide with moments into a metal.", "r²SCAN can give a metal moments that are too large, or that the real one lacks, and can choose the wrong order."], "caution": "Some of these results are doubtful; see the notes after them.", "values": {"magnetic_order": "antiferromagnetic", "kind_of_order_is_decided_in_this_method": true, "net_moment_μB_per_formula_unit": 0.0, "site_moments_μB": {"Cu": [0.91, -0.91], "O1": [0.25, -0.25], "O2": [0.13, -0.13]}, "list_of_orders": [{"order": "the ground state's order (spins opposed in none of the Cu–Cu pairs at 3.02 Å, all at 5.23 Å and none at 6.45 Å)", "energy_meV_per_magnetic_atom": -17.5}, {"order": "parallel spins", "energy_meV_per_magnetic_atom": 0}, {"order": "spins opposed in none of the Cu–Cu pairs at 3.02 Å, none at 5.23 Å and all at 6.45 Å", "energy_meV_per_magnetic_atom": 0.5}, {"order": "spins opposed in all of the Cu–Cu pairs at 3.02 Å, none at 5.23 Å and all at 6.45 Å", "energy_meV_per_magnetic_atom": 0.9}]}, "structure": {"cell": {"a": 5.222, "b": 3.026, "c": 6.447, "beta": 106.15}, "sites": [["Ag", "1a", 0, 0, 0], ["Ag", "1e", 0.5, 0.5, 0], ["Cu", "1f", 0, 0.5, 0.5], ["Rh", "1g", 0.5, 0, 0.5], ["O", "2m", 0.109, 0, 0.3366], ["O", "2n", 0.3858, 0.5, 0.6628]], "relaxed_in": "r²SCAN", "starting_structure": "a calculated one, made by putting other elements into a structure from the Materials Project or the Crystallography Open Database and relaxing it with the learned potential PET-OMat"}, "ground_state": {"method": "r²SCAN", "program": "dft", "energy_above_hull_meV_per_atom": 0}, "notes_on_the_results": {"notes": ["By their coarse meshes of k-points, the list's energies can be several meV off.", "Spins are parallel out to 3.03 Å, and opposed in all of the Cu–Cu pairs at 5.22 Å and in all at 6.04 Å. The spins form alternating (100) layers, 5.0 Å apart.", "This is the lowest state found from 14 collinear starts. The list's distances and energies, per Cu, are from rougher runs with fewer k-points, on the structure relaxed from parallel spins. With the two compared states relaxed and with the full k-points, this state lies 17.3 meV per Cu below parallel spins. The list leaves out further states, from +4.5 up."]}}